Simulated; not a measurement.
{"formula": "ReTe2", "space_group": "P-1", "property": "band gap under pressure", "method": {"name": "r²SCAN+rVV10, from cells of slightly less and more volume with the shape and atoms relaxed, at 0 K", "program": "dft", "known_error": "In our tests of r²SCAN on nine mostly stiff crystals without moments, the gap's dE/d ln V was on average 1.0 eV from the measured one and its dE/dP 7 meV per GPa, though a soft crystal's error per GPa can be many times that."}, "notes": ["Its molecules, chains or layers are only weakly bound to one another, so the modulus, and any slope per GPa, is rough.", "The slopes leave out spin–orbit coupling, which can change them.", "The remaining notes are on the crystal's structure and ground state.", "Without spin–orbit coupling, a narrow gap in r²SCAN+rVV10 of a compound of Sb, Te, Hg or Tl can be too wide as well as too narrow."], "structure": {"cell": {"a": 7.047, "b": 7.173, "c": 7.476, "alpha": 71.29, "beta": 76.75, "gamma": 60.98}, "sites": [["Re", "2i", 0.0109, 0.2981, 0.0035], ["Re", "2i", 0.4241, 0.3204, 0.0112], ["Te", "2i", 0.1128, 0.359, 0.2929], ["Te", "2i", 0.1659, 0.85, 0.185], ["Te", "2i", 0.3411, 0.6799, 0.7449], ["Te", "2i", 0.3784, 0.1228, 0.7865]], "relaxed_in": "r²SCAN+rVV10", "starting_structure": "a calculated one from the Materials Project"}, "values": {"gap_slope_with_pressure_meV_per_GPa": -148, "gap_slope_with_log_volume_eV": 4.54, "least_direct_gap_slope_with_log_volume_eV": 1.98, "hydrostatic_bulk_modulus_GPa": 30.7}, "ground_state": {"method": "r²SCAN+rVV10", "program": "dft", "energy_above_hull_meV_per_atom": 60, "band_gap_eV": 0.53, "band_gap_with_spin_orbit_eV": 0.48, "magnetic_order": "none"}, "notes_on_the_results": {"notes": ["With 2% less and more volume (steps of 0.02 in ln V), and the shape and atoms relaxed, the pressure changes by +0.69 and −0.53 GPa, which is a bulk modulus of 30.7 GPa. Each 1% of volume changes a by 0.08%, b by 0.11% and c by 0.74%, and the angles too.", "The r²SCAN+rVV10 gap changes by −95 meV when squeezed and by +87 meV when stretched, so dE/d ln V is 4.54 eV and dE/dP is −148.0 meV per GPa.", "The least direct gap changes by −42 meV when squeezed and by +37 meV when stretched, so its dE/d ln V is 1.98 eV and its dE/dP is −64.6 meV per GPa."]}, "run_times": {"this_property": ["r²SCAN+rVV10 relaxation in a fixed cell, 11 runs (12 atoms, 140 k-points): from 15 s (1 step) to 53 s (6 steps) on 16 vCPUs (AMD EPYC), summing to 6.2 min.", "r²SCAN+rVV10 single point with band energies, 3 runs (12 atoms, bands at 41 k-points): from 11 s to 15 s (both of those: 100 k-points) on 16 vCPUs (AMD EPYC), summing to 38 s.", "Together these used 1.8 vCPU-hours."]}}